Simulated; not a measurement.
{"formula": "La2CoO5", "space_group": "P1", "property": "effective masses", "method": {"name": "r²SCAN+U without spin–orbit coupling or phonons, as the bare bands' conductivity masses, averaged over each edge's carriers at 300 K", "program": "The DFT code and BoltzTraP2 26.3.1"}, "notes": ["A carrier's mass is the harmonic mean over directions.", "The distance to the next band is the least at one k-point, among the states within 0.1 eV of the edge.", "The moments are held in their order, which a real crystal may have lost at 300 K. Another order, even of nearly the same energy, can halve or double a heavy mass.", "Values are capped at 50 mₑ. A heavier mass is only rough, and the interpolation's noise can make it far too light.", "These masses can depend strongly on the U, and with the same U two codes differed by a quarter in one of our tests. Real carriers in such a crystal may hop as small polarons, which are left out.", "The remaining notes are on the crystal's structure and ground state.", "In our tests on oxides, the gap in r²SCAN with a U missed measured ones by 0.5 eV on average, and was about as often too wide as too narrow.", "r²SCAN+U can choose the wrong magnetic order, or give one to a crystal that really has none."], "caution": "Some of these results are doubtful; see the notes after them.", "values": {"electron_mass_mₑ": 1.5, "electron_masses_by_direction_mₑ": {"at 9° from the normal to the bc plane": 0.6, "at 9° from b": 3.8, "along c": 28}, "electron_density_of_states_mass_mₑ": 2.4, "effective_density_of_conduction_states_at_300_K_per_cm3": 9.3e+19, "distance_to_the_next_conduction_band_of_its_spin_eV": 0.03, "hole_mass_mₑ": 5.7, "hole_masses_by_direction_mₑ": {"at 5° from the normal to the ac plane": 2.7, "at 5° from a": 6.8, "normal to the ab plane": "over 50"}, "hole_density_of_states_mass_mₑ": 6.7, "effective_density_of_valence_states_at_300_K_per_cm3": 4.4e+20, "distance_to_the_next_valence_band_of_its_spin_eV": 0.01}, "structure": {"cell": {"a": 4.068, "b": 10.886, "c": 11.041, "alpha": 90.03, "beta": 90.58, "gamma": 90.44}, "sites": [["La", "1a", 0, 0, 0], ["La", "1a", -0.0032, 0.5627, 0.2787], ["La", "1a", 0.0072, 0.063, 0.6483], ["La", "1a", 0.4865, 0.29, 0.1481], ["La", "1a", 0.5008, 0.8532, 0.4268], ["La", "1a", 0.5015, 0.79, 0.7785], ["La", "1a", 0.5062, 0.3529, 0.5001], ["La", "1a", 0.9888, 0.5, 0.9266], ["Co", "1a", 0.4422, 0.7173, 0.0768], ["Co", "1a", 0.5538, 0.2176, 0.8501], ["Co", "1a", 0.9446, 0.6356, 0.5766], ["Co", "1a", 0.9481, 0.1359, 0.3498], ["O", "1a", 0.0055, 0.902, 0.8087], ["O", "1a", 0.0066, 0.9811, 0.4148], ["O", "1a", 0.0057, 0.2209, 0.4881], ["O", "1a", 0.0102, 0.4814, 0.5123], ["O", "1a", 0.0184, 0.6646, 0.0823], ["O", "1a", 0.4805, 0.3713, 0.9139], ["O", "1a", 0.4898, 0.7225, 0.2344], ["O", "1a", 0.4913, 0.6322, 0.9385], ["O", "1a", 0.4941, 0.4504, 0.3086], ["O", "1a", 0.499, 0.1324, 0.9881], ["O", "1a", 0.5029, 0.9509, 0.6183], ["O", "1a", 0.5069, 0.2235, 0.6925], ["O", "1a", 0.5076, 0.8718, 0.0124], ["O", "1a", 0.523, 0.6886, 0.582], ["O", "1a", 0.5241, 0.1878, 0.3443], ["O", "1a", 0.9731, 0.1639, 0.8445], ["O", "1a", 0.9897, 0.6299, 0.7342], ["O", "1a", 0.9866, 0.4022, 0.1179], ["O", "1a", 0.9898, 0.1304, 0.1924], ["O", "1a", 0.9977, 0.7207, 0.4385]], "relaxed_in": "r²SCAN+U (U = 2.3 eV on Co)", "starting_structure": "a calculated one from the Alexandria database"}, "ground_state": {"method": "r²SCAN+U", "program": "dft", "energy_above_hull_meV_per_atom": 92, "magnetic_order": "antiferromagnetic", "kind_of_order_is_decided_in_this_method": false}, "notes_on_the_results": {"notes": ["Holes: 2.72 mₑ at 5° from the normal to the ac plane, 6.85 at 5° from a and 64 normal to the ab plane, with a harmonic mean of 5.67. Their density-of-states mass, with all bands and valleys, is 6.73 mₑ. At the edge's own wavevector, the next band of its spin lies 0.11 eV lower. Among the states within 0.1 eV of the edge, that vertical distance falls to about 0.01 eV.", "The gap of these bands, 0.64 eV, is well under HSE06's, 1.69, but HSE06 can overstate the gaps of such compounds, so either may be the nearer.", "The magnetic cell is twice as large as the crystal's primitive cell. That folds the bands, so the next band can be the same one, brought from another wavevector.", "The remaining notes are on the crystal's structure and ground state.", "Started from a learned potential's guess instead, DFT relaxes the crystal into another form, with space group P1 and 15.28 Å³ per atom, which is 4 meV per atom lower.", "The magnetic order is undecided, since the lowest states are too close to rank with confidence."], "on_the_method": {"known_error": "We have no test on magnets or on bands as narrow as its holes', whose masses depend strongly on the functional and the U, and whose real carriers often hop as small polarons."}}, "run_times": {"this_property": ["r²SCAN+U single point with band energies, 9 runs (64 atoms, 48 k-points, spin-polarised): from 5.5 min (bands at 28 k-points) to 15 min (bands at 160 k-points) on 16 vCPUs (AMD EPYC), summing to 96 min.", "BoltzTraP2, band interpolation and Boltzmann transport (64 atoms, 30 bands, 481 irreducible k-points): 5 s on 4 vCPUs (AMD EPYC).", "Together these used 26 vCPU-hours."]}}